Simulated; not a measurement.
{"formula": "C17H11Cl2N3Zn", "space_group": "P-1", "property": "relaxed structure and formation energy", "method": {"name": "r²SCAN+rVV10", "program": "dft", "known_error": "On molecular and organic crystals with hydrogen in our tests, none with a Hubbard U, it put 14 formation energies 0.1 eV per atom below their measured enthalpies, and made volumes 5% too small, on average. Its competing phases and elements may have used any of our builds. Put on one zero, their energies agreed within 0.13 meV per atom in nine of ten, but about one magnetic run in fifty ended in another state."}, "notes": ["DFT took every step of the relaxation. No distortion of lower symmetry was looked for, except any that an order of spins or orbitals brings, so the crystal may be unstable against one.", "The hull is built from a list of measured and predicted phases of these elements, in the same method. Most of those were relaxed by a learned potential and then loosely by DFT, which in a few left the potential's cell as it was.", "The formation energy leaves out zero-point energy, which matters with so much hydrogen.", "The cohesive energy is relative to free atoms, and not to free molecules.", "An organic compound can lie far above the hull and still keep, since its bonds change only over high barriers.", "The groups are judged by their atoms' distances, and leave out bonds to metals.", "A label such as C1 counts that element's sites, in the structure's order.", "The formation energy is relative to hcp Zn, graphite, N₂ molecules, H₂ molecules and Cl₂ molecules.", "Our list of phases has no other structure of this formula, so none was compared."], "caution": "Some of these results are doubtful; see the notes after them.", "structure": {"cell": {"a": 7.911, "b": 8.242, "c": 12.808, "alpha": 74, "beta": 80.71, "gamma": 67.87}, "sites": [["Zn", "2i", 0.0844, 0.0204, 0.1628], ["C", "2i", 0.0513, 0.6585, 0.7596], ["C", "2i", 0.0738, 0.376, 0.1455], ["C", "2i", 0.1114, 0.5346, 0.1129], ["C", "2i", 0.1165, 0.0586, 0.5881], ["C", "2i", 0.1364, 0.8784, 0.6295], ["C", "2i", 0.1767, 0.5199, 0.7109], ["C", "2i", 0.2105, 0.2862, 0.4479], ["C", "2i", 0.2188, 0.106, 0.4937], ["C", "2i", 0.2421, 0.5509, 0.0281], ["C", "2i", 0.2614, 0.7473, 0.5733], ["C", "2i", 0.282, 0.5636, 0.6197], ["C", "2i", 0.2868, 0.2537, 0.0153], ["C", "2i", 0.3142, 0.327, 0.3555], ["C", "2i", 0.3325, 0.408, 0.9791], ["C", "2i", 0.3397, 0.9651, 0.4419], ["C", "2i", 0.431, 0.1892, 0.3035], ["C", "2i", 0.4441, 0.0136, 0.3452], ["N", "2i", 0.0369, 0.8291, 0.7216], ["N", "2i", 0.1594, 0.239, 0.0956], ["N", "2i", 0.3592, 0.7909, 0.4819], ["H", "2i", 0.022, 0.1599, 0.6294], ["H", "2i", 0.0424, 0.6442, 0.1528], ["H", "2i", 0.1227, 0.3898, 0.4893], ["H", "2i", 0.191, 0.3805, 0.7476], ["H", "2i", 0.271, 0.6751, 0.0015], ["H", "2i", 0.3092, 0.4647, 0.3215], ["H", "2i", 0.3511, 0.14, 0.978], ["H", "2i", 0.3832, 0.4606, 0.582], ["H", "2i", 0.4364, 0.4127, 0.9133], ["H", "2i", 0.4666, 0.0919, 0.694], ["H", "2i", 0.513, 0.2228, 0.23], ["Cl", "2i", 0.1637, 0.011, 0.879], ["Cl", "2i", 0.3232, 0.7737, 0.2052]], "relaxed_in": "r²SCAN+rVV10", "before_relaxation": {"source": "a measured one from the Crystallography Open Database", "space_group": "P-1", "cell": {"a": 7.908, "b": 8.279, "c": 13.408, "alpha": 73.84, "beta": 79.28, "gamma": 68.12}, "sites": [["Zn", "2i", 0.083, 0.0138, 0.17], ["C", "2i", 0.0507, 0.6619, 0.7581], ["C", "2i", 0.074, 0.3724, 0.1468], ["C", "2i", 0.1114, 0.5294, 0.1112], ["C", "2i", 0.1182, 0.0558, 0.5861], ["C", "2i", 0.1373, 0.8776, 0.6281], ["C", "2i", 0.1749, 0.5228, 0.7104], ["C", "2i", 0.211, 0.2813, 0.4452], ["C", "2i", 0.2194, 0.1003, 0.4934], ["C", "2i", 0.2385, 0.5454, 0.0262], ["C", "2i", 0.26, 0.7458, 0.5748], ["C", "2i", 0.2792, 0.5637, 0.6216], ["C", "2i", 0.2813, 0.25, 0.0177], ["C", "2i", 0.3138, 0.3189, 0.355], ["C", "2i", 0.3255, 0.4042, 0.9791], ["C", "2i", 0.3396, 0.9589, 0.4439], ["C", "2i", 0.4299, 0.1799, 0.3057], ["C", "2i", 0.4435, 0.0064, 0.3483], ["N", "2i", 0.0368, 0.8306, 0.7198], ["N", "2i", 0.1564, 0.2339, 0.0994], ["N", "2i", 0.3589, 0.7866, 0.4842], ["H", "2i", 0.0371, 0.1459, 0.6204], ["H", "2i", 0.0505, 0.6259, 0.1446], ["H", "2i", 0.1325, 0.3755, 0.4771], ["H", "2i", 0.1843, 0.4018, 0.7408], ["H", "2i", 0.2655, 0.6532, 0.0007], ["H", "2i", 0.3081, 0.4389, 0.3246], ["H", "2i", 0.3412, 0.1522, 0.9852], ["H", "2i", 0.365, 0.4713, 0.5907], ["H", "2i", 0.4142, 0.4123, 0.9212], ["H", "2i", 0.4769, 0.0843, 0.6859], ["H", "2i", 0.4994, 0.2086, 0.2417], ["Cl", "2i", 0.1629, 0.0129, 0.8733], ["Cl", "2i", 0.3195, 0.7691, 0.2078]]}}, "values": {"formation_energy_eV_per_atom": -0.105, "energy_above_hull_meV_per_atom": 208, "cohesive_energy_eV_per_atom": 5.26, "band_gap_eV": 1.72, "gap_is_direct": false, "least_direct_gap_eV": 1.73, "density_g_per_cm3": 1.76, "volume_Å3_per_atom": 10.91, "magnetic_order": "none", "covalent_groups_of_non_metals_per_formula_unit": {"C17H11N3": 1}, "dimensions_of_bonding": 0, "is_polar": false, "nearest_neighbours_Å": {"C–H": 1.08, "C–N": 1.32, "C–C": 1.36, "Zn–N": 2.03, "Zn–Cl": 2.2}, "neighbours": {"Zn": "2 N at 2.03 and 2.08 Å and 2 Cl at 2.20 and 2.24 Å [ZnN₂Cl₂, with angles of 80 to 124°]", "C1, C2, C5, C10 and C15": "1 N at 1.32 to 1.36 Å and 2 C at 1.39 to 1.47 Å", "C3, C4, C6, C7, C9, C11, C13, C14, C16 and C17": "1 H at 1.08 to 1.09 Å and 2 C at 1.36 to 1.42 Å (C–C–C 119 to 121°)", "C8": "3 C (1 at 1.39, 1 at 1.42 and 1 at 1.45 Å)", "C12": "1 H at 1.08 Å, 1 N at 1.33 Å and 1 C at 1.39 Å (N–C–C 122°)", "N1 and N2": "2 C at 1.32 to 1.36 Å (120° apart) and 1 Zn at 2.03 to 2.08 Å", "N3": "2 C at 1.34 Å (118° apart)", "H1, H2, H3, H4, H5, H6, H7, H8, H9, H10 and H11": "1 C at 1.08 to 1.09 Å", "Cl1 and Cl2": "1 Zn at 2.20 to 2.24 Å"}, "lowest_mixture_of_other_formulas": [{"formula": "C", "share_of_atoms": 0.485}, {"formula": "Zn(NH3)2Cl2", "space_group": "Ima2", "share_of_atoms": 0.162, "formation_energy_eV_per_atom": -0.771, "structure_is_by_analogy": true}, {"formula": "Zn2(NH3)2(NH2)3Cl", "space_group": "P2_12_12", "share_of_atoms": 0.147, "formation_energy_eV_per_atom": -0.512, "structure_is_from": "OQMD"}, {"formula": "NH4Cl", "space_group": "P-43m", "share_of_atoms": 0.132, "formation_energy_eV_per_atom": -0.706, "structure_is_from": "the Materials Project"}, {"formula": "CH4", "space_group": "I-43m", "share_of_atoms": 0.073, "formation_energy_eV_per_atom": -0.258, "structure_is_from": "the Materials Project"}], "energy_above_that_mixture_meV_per_atom": 208}, "measured": ["Measured at 173 K: a = 7.908 Å, b = 8.279 Å, c = 13.408 Å, α = 73.84°, β = 79.28° and γ = 68.12° (Ohtsu et al., IUCrData, 2016; COD 1543623). The relaxed volume is 4.8% smaller. In the measured cell, the relaxed fractional coordinates put every atom but H within 0.10 Å of its measured place, and every H within 0.22 Å. A measured place of H is often rough, above all where it was found with X-rays, which hardly see H and put it too near the atom that it is bonded to."], "notes_on_the_results": {"notes": ["The strongest bonds, judged by their lengths, form separate ZnC₁₇N₃H₁₁Cl₂ groups, and the shortest contact between those is H–H at 2.14 Å. Between atoms other than H it is C–N at 3.27 Å.", "Started from a learned potential's guess instead, DFT ends with 48 of the 68 atoms over 0.15 Å from the places that are given, by up to 0.86 Å for H, in a cell that is strained by up to 26%. That is 56 meV higher for all 68 atoms together, though on another k-mesh.", "No moments survive from a start with parallel spins.", "The band gap is indirect, from the zone-boundary point k = (0.5, 0.5, 0.5) to a point near k = (0.23, 0.42, 0.45). At their nearest, the two edges' k-points lie 0.21 Å⁻¹ apart. The least direct gap lies at the zone-boundary point k = (0.5, 0.5, 0.5). Here k is in the reciprocal axes of the conventional cell.", "In our tests on crystals of molecules, so narrow a gap in r²SCAN+rVV10 was typically 25 to 40% narrower than HSE06's, which may itself be too narrow."]}, "run_times": {"relaxation_and_ground_state": ["The learned potential PET-MAD, first guess at the structure, which DFT may not use (68 atoms): 42 s on 4 vCPUs (Intel Xeon).", "r²SCAN+rVV10 single point, 2 runs (68 atoms, 18 k-points, spin-polarised): 22 to 48 s each on 16 vCPUs (Intel Xeon).", "r²SCAN+rVV10 relaxation, 7 runs (68 atoms): from 27 s (12 k-points, 7 steps) to 1.9 min (18 k-points, 15 steps) on 16 vCPUs (Intel Xeon), summing to 6.7 min.", "r²SCAN+rVV10 single point with band energies, 3 runs (68 atoms, 18 k-points): from 24 s (bands at 15 k-points) to 57 s (bands at 96 k-points) on 16 vCPUs (Intel Xeon), summing to 2.0 min.", "Together these used 2.7 vCPU-hours."]}}